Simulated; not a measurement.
{"formula": "WTe2", "space_group": "Pmn2_1", "property": "relaxed structure and ground state", "method": {"name": "HSEsol", "program": "dft", "in_general": "The crystal is relaxed with density functional theory in a plane-wave PAW code, using HSEsol, a hybrid of PBEsol with a quarter of exact exchange at short range, with spin. DFT starts from a learned potential's guess (PET-MAD or PET-OMat) where that lies near the starting structure, and from the starting structure too where the guess goes far. A few collinear magnetic orders are tried wherever a moment survives, and the relaxation keeps the starting symmetry unless such an order lowers it. All this is at 0 K, for perfectly ordered crystals, without zero-point energy, spin–orbit coupling, a Hubbard U or long-range dispersion forces. Here r²SCAN relaxes each crystal first and searches its magnetic orders. HSEsol then relaxes it again on a coarser k-mesh, and its energy is corrected to the usual mesh by the change that r²SCAN shows between the two. In HSE06, where we tested it, that leaves an error of about 2 meV per atom in an insulator, and up to 20 in a metal. Where both functionals give a crystal no moments and a gap of over 0.15 eV, and r²SCAN shows that the coarser mesh displaces its structure, that is corrected in the same way.", "caveats": ["HSEsol keeps HSE06's screening length, which HSE06's authors chose partly by its agreement with 13 solids' measured band gaps."]}, "notes": ["HSEsol began from r²SCAN's result, and ran on a coarser k-mesh. Its energy is corrected to the usual mesh by the change that r²SCAN shows between the two, which in a metal leaves it uncertain by 5 to 20 meV per atom."], "structure": {"cell": {"a": 3.432, "b": 6.237, "c": 14.672}, "sites": [["W", "2a", 0, 0.0694, 0], ["W", "2a", 0, 0.5735, 0.4872], ["Te", "2a", 0, 0.1817, 0.3946], ["Te", "2a", 0, 0.3289, 0.8533], ["Te", "2a", 0, 0.6775, 0.0926], ["Te", "2a", 0, 0.8331, 0.6339]], "relaxed_in": "HSEsol", "starting_structure": "a calculated one from the Materials Project", "before_relaxation": {"space_group": "Pmn2_1", "cell": {"a": 3.519, "b": 6.302, "c": 15.006}, "sites": [["W", "2a", 0, 0.044, 0], ["W", "2a", 0, 0.6004, 0.4856], ["Te", "2a", 0, 0.2042, 0.3955], ["Te", "2a", 0, 0.3027, 0.8545], ["Te", "2a", 0, 0.648, 0.0901], ["Te", "2a", 0, 0.8577, 0.6312]]}}, "values": {"volume_Å3_per_atom": 26.18, "density_g_per_cm3": 9.28, "formation_energy_eV_per_atom": -0.173, "band_gap_eV": 0.0, "magnetic_order": "none"}, "notes_on_the_results": {"notes": ["Relaxed WTe₂: space group Pmn2_1, which is within 0.1 Å of space group Pnma, 12 atoms in the primitive cell, 26.18 Å³ per atom, 9.28 g/cm³", "Neighbours: W1 has 6 Te at 2.68 to 2.80 Å and 4 W (2 at 2.82 and 2 at 3.43 Å) [WTe₆ octahedron, angles 76 to 117°]. W2 has 6 Te at 2.68 to 2.80 Å and 4 W (2 at 2.82 and 2 at 3.43 Å) [WTe₆ octahedron, angles 76 to 117°]. Te1 has 3 W (2 at 2.79 and 1 at 2.80 Å). Te2 has 3 W (2 at 2.68 and 1 at 2.69 Å). Te3 has 3 W (2 at 2.79 and 1 at 2.80 Å). Te4 has 3 W (2 at 2.68 and 1 at 2.69 Å).", "The strongest bonds, judged by their lengths, form layers, and the shortest contact between those is Te–Te at 4.19 Å.", "Formation energy: −0.173 eV per atom, from bcc W (space group Im-3m) and trigonal Te (space group P3_121).", "Magnetism: no moments. No lower state with moments came from a search in r²SCAN, or from a start with high spins in HSEsol. HSEsol wasn't started with opposed spins, with which it often opens a gap in a salt whose d levels are partly filled. So such a state may lie lower.", "r²SCAN had relaxed the crystal to 27.86 Å³ per atom.", "Band gap (HSEsol): none, so it is a metal."]}, "run_times": {"this_calculation": ["r²SCAN single point, 5 runs (12 atoms): from 17 s (100 k-points, light settings) to 35 s (100 k-points, spin-polarised, light settings) on 4 vCPUs (AMD EPYC), summing to 2.1 min.", "r²SCAN single point (12 atoms, 294 k-points): 25 s on 16 vCPUs (Intel Xeon).", "r²SCAN relaxation, 3 runs (12 atoms): from 9 s (120 k-points, 2 steps) to 29 s (120 k-points, 9 steps) on 16 vCPUs (AMD EPYC), summing to 66 s.", "r²SCAN+U single point, 4 runs (12 atoms): from 9 s (36 k-points, light settings) to 25 s (120 k-points) on 4 vCPUs (AMD EPYC), summing to 73 s.", "r²SCAN+U single point (12 atoms, 294 k-points): 23 s on 16 vCPUs (Intel Xeon).", "HSEsol single point, 4 runs (12 atoms, 32 k-points): from 89 s to 7.4 min (spin-polarised) on 16 vCPUs, summing to 16 min.", "PBEsol+U single point (12 atoms, 8 k-points, spin-polarised): 7 s on 4 vCPUs (AMD EPYC).", "HSEsol relaxation (12 atoms, 32 k-points, 8 steps): 12 min on 16 vCPUs (AMD EPYC).", "Together these used 8.3 vCPU-hours."]}}